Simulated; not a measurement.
{"formula": "Sr2ZnRuO6", "space_group": "I4/m", "property": "magnetic ground state among collinear orders", "method": {"name": "r²SCAN", "program": "dft", "known_error": "On oxides and halides that come out as metals without a U in our tests, it told rightly whether a magnet has a net moment or is an antiferromagnet in 25 of 44, and gave moments to 32 of 38 that have no magnetic order. Its competing phases and elements may have used any of our builds. Put on one zero, their energies agreed within 0.13 meV per atom in nine of ten, but about one magnetic run in fifty ended in another state."}, "notes": ["The moments are spins alone, and a site's is that within a sphere whose radius is about 0.4 of its atom's shortest bond. That holds only a third to three quarters of a 4d or 5d ion's spin.", "A label such as O1 counts that element's sites, in the structure's order.", "The polarisation is averaged over about 0.1 eV.", "Without a U, r²SCAN can turn an insulating oxide or halide with moments into a metal.", "r²SCAN can give a metal moments that are too large, or that the real one lacks, and can choose the wrong order."], "caution": "Some of these results are doubtful; see the notes after them.", "structure": {"cell": {"a": 5.52, "c": 8.015}, "sites": [["Sr", "4d", 0, 0.5, 0.25], ["Zn", "2a", 0, 0, 0], ["Ru", "2b", 0, 0, 0.5], ["O", "4e", 0, 0, 0.2596], ["O", "8h", 0.219, 0.2988, 0]], "relaxed_in": "r²SCAN", "starting_structure": "a calculated one from the Open Quantum Materials Database"}, "values": {"magnetic_order": "ferromagnetic", "kind_of_order_is_decided_in_this_method": true, "net_moment_μB_per_formula_unit": 2.0, "magnetisation_T": 0.19, "site_moments_μB": {"Ru": 1.08, "O1": 0.08, "O2": 0.07}, "spin_polarisation_at_fermi_level_percent": 100, "whole_band_gap_of_the_insulating_spin_eV": 1.29, "list_of_orders": [{"order": "parallel spins", "energy_meV_per_magnetic_atom": 0}, {"order": "spins opposed in 1/4 of the Ru–Ru pairs at 5.52 Å and 1/4 at 5.59 Å", "energy_meV_per_magnetic_atom": 15.7}, {"order": "spins opposed in half of the Ru–Ru pairs at 5.52 Å and half at 5.59 Å", "energy_meV_per_magnetic_atom": 39}, {"order": "spins opposed in all of the Ru–Ru pairs at 5.52 Å and half at 5.59 Å", "energy_meV_per_magnetic_atom": 42}]}, "ground_state": {"method": "r²SCAN", "program": "dft", "energy_above_hull_meV_per_atom": 10}, "notes_on_the_results": {"notes": ["By their coarse meshes of k-points, the list's energies can be several meV off.", "This is the lowest state found from eight collinear starts. The list's distances and energies, per Ru, are from rougher runs with fewer k-points, on the structure relaxed from parallel spins. With the two compared states relaxed and with the full k-points, the best other state of short period (spins opposed in all of the pairs at 5.52 Å and half at 5.59 Å) lies 33 meV per Ru higher. An order that turns over less often, as with two layers up and two down, or unevenly, as with one spin in four, lies closer to parallel spins, at +14.2 meV per Ru with the full k-points, but isn't counted as the best other state. The list leaves out further states, from +50 up.", "The Ru ions lie on a symmetry axis and, by a rough count from the net moment, may have their d level partly filled. Uniform strains that split it led to no clearly lower state, but no run started from a Jahn–Teller distortion that alternates from ion to ion. So r²SCAN could have missed a gap that needs such a distortion, or an order of the orbitals or charges.", "It is a half-metal, with its gap in the minority spin.", "The ground state leaves out spin–orbit coupling, which is strong on Ru, and can change or remove the moments, and with them the order and any gap."]}}